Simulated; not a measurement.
{"material": "amorphous SiO₂/largely crystalline HfO₂ with an oxide layer of V, at 10.9×10¹⁴ cations/cm²", "family": "thinner and thicker dipole layers between amorphous silica and largely crystalline hafnia", "design": {"dopant": "V", "codopant": null, "share": 50, "cations": 12}, "added_cations_1e14_per_cm2": {"V": 10.88}, "method": "Learned potentials made this structure. NEP89 quenched the two films, and PET-MAD relaxed them, and then, with every mass set to 25 u, melted the middle of the stack at 5000 K, held it at 3200 K for 4.5 ps, cooled it to 1400 K in 9 ps and then to 100 K, and relaxed it. r²SCAN at 500 eV (PAW, Γ point, dipole correction) then relaxed it for up to 12 steps, towards 0.12 eV/Å. Atoms tagged 0 stayed where the potentials put them, and those tagged 2 moved as one body. The undoped stacks' and crystalline oxides' values were calculated beforehand in the DFT code, with the same PAW files. A threshold shift is the vacuum step of a blank, which is the same stack with a layer of HfO₂, less this stack's. Each film's order is measured by the strongest Bragg peak of its outermost 12 cations, which is 1 in a perfect crystal. With only that many atoms, even a glass has a sizeable peak by chance. They are mostly atoms that are held during the melt, so either film can be less ordered nearer the layer. A cell counts only if a chain of bonds to oxygen joins the silica to the hafnia. By our own rule, a bond is within 1.25 times the sum of two covalent radii, or 3.1 Å for Ag, Cd, Hg, Tl, Pb, Bi and Po. This test wasn't applied to the blank's cells, or to those of the check against measurements. The blank's layer has as many cations as this one. What HSE06 adds to the blank is taken from a blank with eight.", "check_against_measurements": "At this dose the method failed its check. With La, Al and Y, mean shifts from the blank were 0.37 V off, where predicting no shift gives 0.29, though the three came out in the measured order. From the stack with no layer, which wasn't the check's zero, they were 0.20 V off. The measured values were interpolated or scaled from other doses, and the other elements and quantities are unchecked at this one. No measured shift was compared for V.", "limits": "There is no silicon channel, gate metal or fixed charge, and the layer was put at the interface by hand. The potentials have no explicit long-range electrostatics. PET-MAD's energies favour large dipoles more than r²SCAN's do, so it probably exaggerates differences between layers. The slab's free faces can set its gap. The melt's height is fixed by an assumed volume for each oxide, which the added thickness mostly repeats.", "zero_of_the_shifts": "The blank only adds HfO₂ to HfO₂, which should shift nothing, yet its vacuum step lies 0.41 ± 0.05 V from that of the stack with no layer, for an unknown cause. So the zero of these shifts is unsure by about that much, and those from the blank were mostly more negative than the measured ones.", "threshold_shift_of_all_cells_V": {"mean": -0.652, "standard_error": 0.079, "cells": 111, "mean_from_the_stack_with_no_layer": -0.259}, "r2SCAN": {"vacuum_step_hafnia_less_silica_eV": -1.063, "slab_gap_eV": 1.583, "highest_filled_state_shares": {"O": 0.95, "Si": 0.0, "Hf": 0.05, "V": 0.0}, "lowest_empty_state_shares": {"O": 0.24, "Si": 0.0, "Hf": 0.01, "V": 0.75}, "threshold_shift_V": -1.008, "largest_force_left_eV_per_angstrom": 0.406, "dopants": {"V": {"effective_coordination_number": 3.91, "oxygen_bond_angstrom": 1.725, "share_of_its_oxygens_on_Si": 0.2, "share_of_its_oxygens_on_Hf": 0.46}}, "strongest_Bragg_peak_of_the_outermost": {"Hf": 0.9, "Si": 0.53}, "fewest_bonds_to_cut_to_part_the_films": 3, "Si_O_Si_bridges": 44, "oxygens_on_one_Si": 8, "O_O_bonds": 0}, "structure_from_the_learned_potentials": {"cell_angstrom": [10.5, 10.5, 32.0], "elements": "O O O Si O O Si Si O O O O O O Si O O Si Si O O O Si O O Si Si Si Si O O O Si Si O O O O O O O O O Si O Si O O O O O O Si Si Si O Si O Si O Si O O Si O Si Si O O O O O O O Hf Hf O O O Hf O O O Hf O Hf Hf O O O O Hf O Hf O O Hf O Hf O Hf O O Hf O Hf O O O O O O Hf O O O O Hf Hf Hf O O O O O Hf O Hf O O O Hf Hf Hf O O Hf O Hf O O O O O V O V O O V V O O O V O O O O O O V O V O O V O O O O V O O O O O O V O V O O V O O", "tags": "010101000100110001111001111100000010100001110011001100111000000011110011212111122111122221111111211112222122122221112211222111121211211221221121111111111111111111111111111111111111111111", "positions_angstrom": [[1.491, 1.993, 8.844], [2.119, 3.868, 10.552], [9.067, 2.102, 5.338], [7.327, 9.888, 11.392], [9.126, 8.83, 7.496], [3.872, 4.367, 12.452], [10.117, 4.784, 8.22], [3.852, 3.66, 6.507], [1.049, 8.034, 7.563], [5.255, 8.526, 10.166], [8.272, 7.332, 5.495], [5.706, 0.946, 8.065], [7.452, 2.149, 9.742], [0.233, 10.196, 8.823], [5.2, 6.271, 7.122], [8.322, 10.027, 5.3], [3.523, 3.583, 8.067], [0.701, 0.908, 9.722], [3.159, 3.161, 11.638], [0.184, 4.859, 12.393], [0.102, 7.482, 12.43], [2.605, 4.09, 5.595], [10.39, 8.672, 8.498], [1.793, 0.323, 10.737], [8.67, 6.134, 11.304], [8.496, 2.026, 10.976], [9.451, 7.561, 11.273], [9.498, 4.736, 11.297], [1.323, 4.971, 5.969], [8.034, 4.657, 5.692], [4.728, 7.453, 6.116], [4.507, 6.543, 8.569], [7.152, 0.854, 8.816], [3.943, 8.838, 6.412], [2.186, 6.156, 13.497], [4.949, 4.838, 6.417], [10.081, 4.616, 9.794], [9.481, 3.463, 7.516], [6.614, 1.457, 5.619], [8.233, 0.871, 7.597], [0.058, 4.29, 5.23], [7.246, 10.075, 9.774], [2.604, 1.98, 12.628], [4.032, 7.956, 9.234], [1.112, 4.947, 7.597], [1.286, 8.006, 5.95], [9.97, 1.621, 10.462], [3.908, 2.369, 10.381], [4.82, 10.1, 5.985], [6.773, 6.34, 7.383], [8.584, 3.466, 11.687], [10.143, 7.806, 9.827], [9.26, 3.594, 5.899], [5.319, 1.043, 6.475], [2.744, 2.947, 9.317], [0.083, 3.701, 15.592], [2.07, 0.455, 12.309], [9.29, 6.03, 7.58], [9.034, 8.709, 5.871], [0.013, 8.662, 5.222], [8.076, 6.075, 6.499], [2.578, 8.879, 5.561], [1.52, 6.485, 5.472], [8.101, 0.973, 5.974], [3.024, 8.014, 10.527], [3.734, 5.762, 13.28], [0.588, 6.168, 13.269], [2.466, 8.876, 15.617], [3.565, 8.89, 7.991], [4.25, 2.17, 6.079], [5.943, 9.582, 12.22], [8.408, 8.717, 11.583], [6.893, 5.351, 26.072], [0.333, 1.844, 24.049], [4.18, 5.588, 26.172], [2.787, 9.441, 22.013], [7.368, 7.577, 17.68], [2.849, 0.899, 22.803], [3.712, 0.591, 16.705], [4.297, 1.685, 26.211], [8.204, 0.236, 26.214], [6.376, 1.28, 14.334], [9.361, 2.001, 21.524], [6.229, 0.712, 20.568], [3.904, 4.084, 18.353], [6.962, 7.278, 25.385], [1.398, 3.544, 24.602], [5.259, 7.301, 26.605], [10.478, 3.468, 26.191], [4.427, 4.851, 20.763], [2.166, 6.531, 23.051], [8.122, 6.185, 18.979], [2.06, 10.412, 20.244], [0.471, 9.181, 19.581], [8.29, 1.22, 23.839], [5.115, 7.391, 19.618], [9.555, 9.058, 26.007], [8.086, 9.643, 13.958], [3.979, 5.872, 22.541], [9.538, 9.994, 20.569], [9.357, 0.051, 22.465], [8.021, 8.036, 26.778], [8.308, 6.161, 24.241], [9.171, 5.088, 25.765], [5.688, 1.935, 24.778], [3.443, 2.472, 21.935], [2.711, 2.095, 25.129], [4.891, 5.375, 24.357], [9.891, 6.701, 22.202], [2.326, 5.001, 25.609], [2.975, 10.477, 26.371], [8.48, 8.992, 24.296], [6.382, 3.857, 24.623], [1.55, 1.447, 15.256], [3.199, 9.299, 24.051], [2.875, 3.971, 23.022], [10.254, 6.748, 26.251], [4.17, 8.915, 25.841], [5.937, 8.281, 21.304], [5.451, 3.446, 19.552], [4.628, 3.635, 26.686], [5.488, 10.496, 26.331], [8.016, 3.275, 25.67], [0.783, 7.177, 16.772], [2.633, 2.508, 20.147], [7.937, 5.843, 22.288], [5.38, 2.398, 21.436], [9.382, 1.78, 25.548], [4.487, 6.198, 17.222], [0.203, 0.33, 26.158], [1.087, 4.929, 20.828], [2.93, 0.884, 18.681], [6.824, 0.095, 24.705], [1.829, 4.097, 19.106], [8.618, 4.719, 20.584], [2.874, 7.328, 26.067], [1.684, 0.199, 24.638], [6.118, 6.679, 22.548], [1.29, 6.806, 24.86], [5.795, 8.749, 24.438], [0.73, 9.998, 22.786], [0.076, 5.069, 24.237], [0.832, 8.774, 24.974], [7.104, 4.116, 22.86], [0.704, 8.81, 16.689], [4.039, 7.788, 21.912], [8.969, 3.002, 20.255], [2.667, 6.194, 19.209], [4.99, 9.429, 14.719], [4.326, 8.621, 11.739], [3.891, 9.564, 16.061], [7.138, 10.066, 22.015], [5.755, 3.852, 16.364], [7.988, 0.808, 11.935], [10.5, 5.336, 16.306], [10.405, 9.254, 15.191], [6.976, 10.091, 16.432], [4.541, 5.567, 14.659], [6.721, 9.684, 19.282], [3.237, 9.787, 12.524], [1.8, 9.672, 17.951], [9.738, 10.424, 14.104], [9.413, 1.249, 14.876], [1.58, 2.801, 16.055], [0.631, 0.148, 12.989], [7.378, 2.352, 19.665], [6.527, 9.035, 17.706], [1.78, 2.296, 17.788], [7.64, 7.209, 20.644], [10.323, 6.112, 14.698], [9.148, 5.426, 17.294], [4.299, 6.055, 18.952], [6.472, 5.048, 18.95], [4.886, 1.448, 19.048], [4.672, 10.055, 21.124], [10.181, 7.013, 19.602], [4.434, 7.105, 12.581], [10.275, 3.143, 19.228], [6.589, 10.258, 14.621], [4.843, 8.786, 17.386], [0.569, 6.559, 21.055], [1.521, 8.052, 20.971], [9.925, 9.119, 17.79], [4.42, 4.678, 16.207], [3.088, 3.595, 15.652], [1.316, 4.864, 17.335]]}, "structure_after_r2SCAN": {"cell_angstrom": [10.5, 10.5, 32.0], "elements": "O O O Si O O Si Si O O O O O O Si O O Si Si O O O Si O O Si Si Si Si O O O Si Si O O O O O O O O O Si O Si O O O O O O Si Si Si O Si O Si O Si O O Si O Si Si O O O O O O O Hf Hf O O O Hf O O O Hf O Hf Hf O O O O Hf O Hf O O Hf O Hf O Hf O O Hf O Hf O O O O O O Hf O O O O Hf Hf Hf O O O O O Hf O Hf O O O Hf Hf Hf O O Hf O Hf O O O O O V O V O O V V O O O V O O O O O O V O V O O V O O O O V O O O O O O V O V O O V O O", "tags": "010101000100110001111001111100000010100001110011001100111000000011110011212111122111122221111111211112222122122221112211222111121211211221221121111111111111111111111111111111111111111111", "positions_angstrom": [[1.491, 1.993, 8.844], [2.249, 3.855, 10.57], [9.067, 2.102, 5.338], [7.477, 9.924, 11.406], [9.126, 8.83, 7.496], [4.224, 4.389, 12.26], [10.117, 4.784, 8.22], [3.852, 3.66, 6.507], [1.049, 8.034, 7.563], [5.319, 8.619, 9.998], [8.272, 7.332, 5.495], [5.706, 0.946, 8.065], [7.41, 2.169, 9.737], [0.292, 10.183, 8.871], [5.2, 6.271, 7.122], [8.322, 10.027, 5.3], [3.523, 3.583, 8.067], [0.691, 0.929, 9.771], [3.401, 3.185, 11.557], [0.216, 4.834, 12.419], [0.204, 7.422, 12.582], [2.605, 4.09, 5.595], [10.39, 8.672, 8.498], [1.729, 0.443, 10.902], [8.751, 6.208, 11.364], [8.448, 2.067, 10.982], [9.587, 7.61, 11.38], [9.528, 4.783, 11.318], [1.323, 4.971, 5.969], [8.034, 4.657, 5.692], [4.728, 7.453, 6.116], [4.507, 6.543, 8.569], [7.152, 0.854, 8.816], [3.943, 8.838, 6.412], [2.416, 6.07, 13.23], [4.949, 4.838, 6.417], [10.1, 4.647, 9.804], [9.481, 3.463, 7.516], [6.614, 1.457, 5.619], [8.233, 0.871, 7.597], [0.058, 4.29, 5.23], [7.407, 10.092, 9.784], [2.942, 2.064, 12.643], [4.051, 7.962, 9.21], [1.112, 4.947, 7.597], [1.286, 8.006, 5.95], [9.909, 1.609, 10.458], [3.989, 2.307, 10.28], [4.82, 10.1, 5.985], [6.773, 6.34, 7.383], [8.584, 3.52, 11.66], [10.202, 7.844, 9.884], [9.26, 3.594, 5.899], [5.319, 1.043, 6.475], [2.768, 2.915, 9.303], [1.261, 3.488, 15.598], [2.363, 0.559, 12.371], [9.29, 6.03, 7.58], [9.034, 8.709, 5.871], [0.013, 8.662, 5.222], [8.076, 6.075, 6.499], [2.578, 8.879, 5.561], [1.52, 6.485, 5.472], [8.101, 0.973, 5.974], [3.126, 8.031, 10.544], [3.983, 5.788, 13.061], [0.798, 6.061, 13.315], [3.603, 8.568, 15.803], [3.565, 8.89, 7.991], [4.25, 2.17, 6.079], [6.08, 9.45, 12.096], [8.628, 8.846, 11.737], [7.704, 4.73, 26.491], [1.151, 1.216, 24.477], [4.992, 4.967, 26.591], [3.627, 8.838, 22.416], [8.308, 7.016, 18.14], [3.647, 0.324, 23.157], [4.696, 0.115, 17.214], [5.108, 1.064, 26.63], [9.016, -0.385, 26.633], [7.612, 1.417, 15.515], [10.331, 1.409, 21.935], [7.047, 0.11, 21.08], [4.827, 3.579, 18.95], [7.773, 6.657, 25.804], [2.21, 2.923, 25.021], [6.07, 6.68, 27.024], [11.29, 2.847, 26.61], [5.279, 4.096, 21.434], [2.892, 5.953, 23.387], [9.063, 5.553, 19.39], [2.97, 9.761, 20.539], [1.358, 8.54, 19.909], [9.12, 0.579, 24.234], [5.969, 6.692, 19.869], [10.366, 8.437, 26.426], [9.022, 9.852, 14.345], [4.762, 5.266, 22.986], [10.466, 9.4, 20.877], [10.202, -0.55, 22.829], [8.832, 7.415, 27.197], [9.119, 5.54, 24.66], [9.982, 4.467, 26.184], [6.499, 1.314, 25.197], [4.223, 1.928, 22.326], [3.522, 1.474, 25.548], [5.702, 4.754, 24.776], [10.702, 6.099, 22.624], [3.138, 4.38, 26.028], [3.786, 9.856, 26.79], [9.291, 8.371, 24.715], [7.194, 3.236, 25.042], [2.684, 1.217, 15.489], [4.016, 8.683, 24.44], [3.63, 3.373, 23.472], [11.065, 6.127, 26.67], [4.981, 8.294, 26.26], [6.724, 7.614, 21.595], [6.345, 2.913, 20.14], [5.439, 3.014, 27.105], [6.3, 9.875, 26.75], [8.827, 2.654, 26.089], [2.011, 6.608, 16.771], [3.366, 1.953, 20.531], [8.751, 5.232, 22.722], [6.196, 1.708, 21.99], [10.193, 1.159, 25.967], [5.222, 5.715, 17.346], [1.014, -0.291, 26.578], [1.973, 4.367, 21.203], [3.776, 0.437, 19.09], [7.636, -0.526, 25.124], [2.694, 3.597, 19.43], [9.468, 4.099, 21.016], [3.685, 6.707, 26.486], [2.495, -0.422, 25.057], [6.95, 6.096, 22.933], [2.102, 6.184, 25.279], [6.606, 8.128, 24.857], [1.56, 9.376, 23.174], [0.883, 4.448, 24.65], [1.644, 8.153, 25.393], [7.94, 3.505, 23.283], [1.677, 8.263, 16.974], [4.835, 7.125, 22.194], [9.849, 2.39, 20.676], [3.555, 5.624, 19.488], [6.183, 9.664, 15.04], [4.527, 8.667, 11.647], [4.984, 9.266, 16.299], [8.061, 9.409, 22.356], [6.722, 4.152, 15.704], [7.881, 0.906, 11.981], [11.438, 5.06, 16.496], [11.448, 8.85, 15.474], [8.166, 9.686, 17.134], [4.757, 5.657, 14.477], [7.394, 9.004, 19.751], [3.497, 9.879, 12.463], [2.603, 9.197, 18.188], [10.691, 10.281, 14.786], [10.506, 0.886, 15.914], [2.595, 2.546, 16.338], [1.129, 0.294, 13.39], [8.235, 1.732, 20.183], [7.464, 8.457, 18.139], [2.74, 1.881, 18.058], [8.476, 6.558, 20.984], [10.903, 5.831, 14.887], [10.106, 5.068, 17.498], [5.155, 5.432, 19.053], [7.351, 4.433, 19.302], [5.698, 0.951, 19.568], [5.532, 9.416, 21.608], [11.064, 6.387, 20.029], [4.697, 7.118, 12.431], [11.079, 2.587, 19.572], [7.758, 10.357, 15.485], [5.888, 8.216, 17.468], [1.448, 5.969, 21.547], [2.35, 7.49, 21.348], [10.873, 8.214, 18.034], [5.256, 4.697, 15.862], [4.153, 3.337, 16.0], [2.073, 4.313, 17.677]]}, "notes_on_the_results": {"note": "This is one small cell. Its step scatters from cell to cell by 0.6 to 1.2 V, depending on the layer, so only the mean of many is a prediction. A state's shares are as the DFT code divides it among the atoms, and another division would give other shares. In 27 of the 111 cells in the mean, cutting 3 bonds or fewer would part the two films. The other 84 have a mean shift of −0.61 ± 0.08 V."}, "run_times": ["melt and quench of 2 cells with the learned potential PET-MAD, 64 runs (186 atoms): 2,496 to 8,073 s each on 4 vCPUs (AMD EPYC, Intel Xeon).", "r²SCAN relaxation, 127 runs (186 atoms): 136 to 1,476 s each on 16 vCPUs (AMD EPYC, Intel Xeon).", "HSE06 single point, 4 runs (186 atoms): 783 to 1,793 s each on 16 vCPUs (AMD EPYC, Intel Xeon)."]}